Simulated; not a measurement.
{"formula": "Cd2Nb2O7", "space_group": "Ima2", "property": "elastic stiffness", "method": {"name": "r²SCAN, from the stresses under small strains with the atoms relaxed, at 0 K", "program": "dft", "known_error": "In our tests of r²SCAN on semiconductors and insulators without moments, the bulk modulus was typically 6% from the measured one (167 crystals), and the shear modulus 4%, mostly too high (57)."}, "notes": ["The remaining notes are on the crystal's structure and ground state.", "The gap in r²SCAN is typically 20 to 30% too narrow, by our tests."], "caution": "Some of these results are doubtful; see the notes after them.", "values": {"bulk_modulus_GPa": null, "shear_modulus_GPa": null, "young_modulus_GPa": null, "poisson_ratio": null, "elastically_stable": null, "elastic_constants_GPa": null, "density_g_per_cm3": 6.16}, "measured": ["Measured on Cd2Nb2O7 (cubic, Fd-3m): density 6.2 g/cm³.", "Measured on Cd2Nb2O7 (cubic, Fd-3m): density 6.28 g/cm³ (298 K)."], "structure": {"cell": {"a": 7.332, "b": 10.405, "c": 7.381}, "sites": [["Cd", "4a", 0, 0, 0], ["Cd", "4b", 0.25, 0.2437, 0.2443], ["Nb", "4a", 0, 0, 0.4999], ["Nb", "4b", 0.25, 0.7437, 0.7538], ["O", "4b", 0.25, 0.0668, 0.4789], ["O", "4b", 0.25, 0.1256, 0.9878], ["O", "4b", 0.25, 0.6802, 0.4856], ["O", "8c", 0.0542, 0.6244, 0.7892], ["O", "8c", 0.0589, 0.6268, 0.1746]], "relaxed_in": "r²SCAN", "starting_structure": "a calculated one from the Materials Project"}, "ground_state": {"method": "r²SCAN", "program": "dft", "energy_above_hull_meV_per_atom": 11, "magnetic_order": "none"}, "notes_on_the_results": {"notes": ["Two cells with opposite strains lie on average 0.08 meV per atom lower than they would if their stress were linear in the strain, so the stresses give no reliable elastic constants. That happens where the structure is a shallow saddle at 0 K, so that a small strain of either sign tips its atoms off their places.", "A linear fit to the stresses all the same gives, in GPa, C₁₁ = 264, C₁₂ = 103, C₁₃ = 106, C₂₂ = 224, C₂₃ = 105, C₃₃ = 189, C₄₄ = 35.3, C₅₅ = 43.4, C₆₆ = 56.6 (atoms relaxed under strains of about 1%, x along a and y in the plane of a and b). Hill's mean of those gives a bulk modulus of 144 GPa and a shear modulus of 49.7 GPa. These numbers may be far off, and don't count as results."]}, "run_times": {"this_property": ["r²SCAN relaxation in a fixed cell for the elastic constants, 7 runs (22 atoms, 4×4×4 k-mesh): from 21 s (2 steps) to 74 s (10 steps) on 16 vCPUs, summing to 6.1 min."]}}